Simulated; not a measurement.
{"formula": "HoPdBi", "space_group": "F-43m", "property": "point defect", "of": {"defect": "Te on Bi's site"}, "method": {"name": "HSE06 supercell at one k-point, with the atoms held where r²SCAN left them after a search in PBEsol, and corrected for its size", "program": "VASP 6.6.1, with our DFT code for the band gap and the permittivities, and pydefect 0.10.1 for the correction", "known_error": "Twenty donors' levels were 0.13 eV from measured ones on average, but the eight deeper than 0.1 eV were 0.3 off and the worst 1.2; those tests had no host whose gap r²SCAN closes."}, "notes": ["A shallow level's depth isn't the hybrid's own, since the model takes its mass and permittivity from the study in r²SCAN.", "The remaining notes are on the crystal's structure and ground state.", "Ho is calculated as trivalent, with its 4f electrons held in the core, so their moment and levels are left out. Its PAW file is pslibrary's, regenerated with an added f projector that was set by agreement with VASP.", "The ground state's values with spin–orbit coupling are our DFT code's without it, plus the changes that VASP finds in r²SCAN, since our DFT code can't add it with our PAW files that hold 4f electrons in the core."], "caution": "Some of these results are doubtful; see the notes after them.", "structure": {"cell": {"a": 6.65}, "sites": [["Ho", "4a", 0, 0, 0], ["Pd", "4c", 0.25, 0.25, 0.25], ["Bi", "4b", 0.5, 0.5, 0.5]], "relaxed_in": "r²SCAN", "starting_structure": "a calculated one from the Materials Project"}, "values": {"host_band_gap_eV": 0.14, "stable_charges": [1, 0], "transition_levels": [{"charges": "+1/0", "above_valence_band_eV": 0.14, "below_conduction_band_eV": 0.0, "kind": "shallow donor"}]}, "ground_state": {"method": "r²SCAN", "program": "our DFT code", "energy_above_hull_meV_per_atom": 0, "magnetic_order_without_4f_moments": "none"}, "notes_on_the_results": {"notes": ["Charges from +1 to −1 were calculated, in a supercell of 48 atoms whose images lie 11.5 Å apart. There, at one mean-value k-point, away from Γ, VASP relaxed ten defect structures with PBEsol, and then, with r²SCAN, the best at each charge that the defect held. A relaxation stops, often at its first step in the second functional, once it is predicted to gain under 4 meV more in the first or 8 meV in the second, and that gain is counted. One that runs out of steps may have up to 50 meV left. The size correction (after Kumagai and Oba) uses a static permittivity of 20, from our DFT code's perturbation theory with r²SCAN. That functional gives this crystal next to no gap, so the permittivity is a rough one, from a coarse k-mesh that avoids the points of high symmetry.", "VASP then ran HSE06 on two of the defect's structures and on the perfect cell, with the atoms held. Those are the states that were stable in r²SCAN or might become so, and the hybrid hasn't tested any other charge. The valence-band top is the perfect cell's highest level, moved by r²SCAN's step from its k-point to the true top, and the gap of 0.1 eV is HSE06's by our DFT code. Spin–orbit coupling is left out, and may narrow that gap by up to about 1 eV. The 4f electrons of Ho are held in the core, so any band edge, level or trapping that they would bring is left out.", "As the Fermi level rises through the gap, the defect's charge goes from +1 to 0. (+1/0) is shallow: no deeper state of its electron was found, and a hydrogen-like model with a calculated band mass of 0.085 free-electron masses binds it by under 0.01 eV. No negative state was found to be stable in the gap.", "Counting from the valence-band top, the study from r²SCAN's energies, in the same gap, has (+1/0) shallow, under 0.01 eV from the conduction-band bottom by a hydrogen-like model.", "At a charge of +1, it has 4 Pd at 2.83 Å and 6 Ho at 3.35 Å, where Bi had 4 Pd at 2.88 Å and 6 Ho at 3.33 Å.", "In HSE06 some of the charge is in a band at a charge of 0, so that state is left out.", "This method can miss carriers that trap themselves on low-spin Co in its oxides, so it may miss one on Pd here, and a shallow level may in truth be deep. At a charge of −1 the extra electrons spread widely from each of the search's usual starting structures that settled in PBEsol, whose conduction band lies too low. So four distorted starting structures were relaxed again at a k-point where that band lies 0.61 eV higher. None gave a settled structure with those electrons localised in the gap. A DX centre isn't ruled out.", "These further numbers aren't settled. A state at a charge of 0 isn't counted, since some of the charge is in a band. If it is counted, then by HSE06's own states, at +1 and 0, (+1/0) lies 0.03 eV inside the conduction band. The energy of so spread an electron depends on the cell. At its one k-point, the perfect crystal's lowest empty level lies 0.26 eV above the conduction-band bottom, and the electron gains up to 0.11 eV by exchange with itself.", "With so narrow a gap in r²SCAN the bands are far from parabolic, so the band mass is rough, and so is a shallow level's depth. Only the nearest neighbours are listed, so longer bonds may be left out.", "In r²SCAN the crystal's bands meet or nearly do, so its step to the valence-band top is rough.", "The remaining notes are on the crystal's structure and ground state.", "The ground state's bands, in r²SCAN, touch or overlap only slightly, and that functional can close a real gap."]}, "run_times": {"this_property": ["Our DFT code, r²SCAN single point, 2 runs (3 atoms): 5 s (5×5×5 k-mesh) and 10 s (14×14×14 k-mesh) on 4 vCPUs (AMD EPYC).", "Our DFT code, HSE06 single point (3 atoms, 6×6×6 k-mesh): 10 s on 16 vCPUs (AMD EPYC).", "Our DFT code, HSE06 single point with band energies, 3 runs (3 atoms, 6×6×6 k-mesh, bands at 2 k-points): 25 to 27 s each on 16 vCPUs (AMD EPYC), summing to 77 s.", "Our DFT code, r²SCAN single point with band energies (3 atoms, 6×6×6 k-mesh, bands at 4 k-points): 7 s on 4 vCPUs (AMD EPYC).", "Our DFT code, r²SCAN DFPT permittivity and Born charges with their ground state (3 atoms, 5×5×5 k-mesh): 34 s on 4 vCPUs (AMD EPYC).", "Our DFT code, r²SCAN DFPT Γ-point phonons with their ground state (3 atoms, 5×5×5 k-mesh): 57 s on 4 vCPUs (AMD EPYC).", "pydefect, finite-size charge corrections, 10 runs: 2 s each on 4 vCPUs (AMD EPYC), summing to 20 s.", "Its runs, timed or not, include those on the perfect crystal, and the semilocal search for the defect's structures."]}}